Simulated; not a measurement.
{"formula": "CdZnO2", "space_group": "P-4m2", "property": "quasiparticle band gap", "method": {"name": "G₀W₀ from r²SCAN with the DFT code's correction for the incomplete basis and the self-energy's off-diagonal terms, without phonons or spin–orbit coupling, but for the values that name the coupling", "program": "The DFT code, with the basis correction and the off-diagonal terms from", "known_error": "In our tests on 8 compounds of Zn, G₀W₀ from r²SCAN with the basis correction and the self-energy's diagonal alone missed 4 measured band gaps by 0.3 eV on average (by 11% in the median) and by 0.6 at worst, and was too wide in 3 and too narrow in 1. It lay from 0.13 eV below to 1.20 eV above the 4 measured optical gaps, which excitons can lower, and differed from them by 18% in the median. Spin–orbit coupling was included in those tests. This record also has the off-diagonal terms, which usually narrow the gaps of Zn's oxides. With them and with spin–orbit coupling, in 3 compounds of Zn, G₀W₀ from r²SCAN missed 3 measured band gaps by 0.2 eV on average (by 9% in the median) and by 0.3 at worst, and was too wide in 2 and too narrow in 1."}, "notes": ["For the gap with spin–orbit coupling, each band edge is moved as the coupling moves it in r²SCAN.", "Excitons absorb light below this gap: by some tens of meV in a covalent semiconductor, by up to several tenths of an eV in an oxide, and by 1 to 4 eV where molecular ions or separate groups, such as NO₂⁻ or VO₄³⁻, hold them."], "caution": "The crystal's structure or ground state is in some doubt; see the notes after the results.", "values": {"band_gap_eV": 1.53, "gap_type": "direct", "valence_top_at": "Γ", "conduction_bottom_at": "Γ", "least_direct_gap_eV": 1.53, "numerical_error_eV": 0.26, "quasiparticle_weight_at_valence_top": 0.69, "quasiparticle_weight_at_conduction_bottom": 0.77, "gap_between_the_same_states_in_r²SCAN_eV": 0.37, "gap_between_the_same_states_with_bare_exchange_eV": 8.6, "band_gap_with_spin_orbit_eV": 1.51, "least_direct_gap_with_spin_orbit_eV": 1.51}, "structure": {"cell": {"a": 3.363, "c": 4.9}, "sites": [["Cd", "1a", 0, 0, 0], ["Zn", "1c", 0.5, 0.5, 0.5], ["O", "2g", 0, 0.5, 0.2851]], "relaxed_in": "r²SCAN", "starting_structure": "a calculated one from the Alexandria database"}, "ground_state": {"method": "r²SCAN", "program": "dft", "energy_above_hull_meV_per_atom": 74, "band_gap_eV": 0.37, "magnetic_order": "none"}, "notes_on_the_results": {"notes": ["On 1728 k-points, with the screening and the empty bands cut off at 100 eV, G₀W₀'s gap is an unconverged 0.92 eV between the two states that form the edges with the basis correction, but before the bands mix. Extrapolating the mesh, from 864 and 1728 points, changes that by +0.05 eV. The DFT code's own correction for the incomplete basis, taken from two further runs on 864 k-points, one without it and one with it and with the program's own choice of bands and screening cutoff, changes it by +0.64 eV. The self-energy's off-diagonal terms, which let the bands mix, are from one more run on that mesh, and change the gap by −0.08 eV. The numerical error is about ±0.26 eV, mostly from the basis. The basis's share of that error isn't measured for this crystal, but is taken as 40% of the correction, and at least 0.25 eV. That of the mixing isn't estimated, and is left out.", "G₀W₀ more than doubles r²SCAN's gap, so it depends more than usual on that start. In our tests on 14 such crystals (with an extrapolated basis), a start from HSE06 gave 0.1 to 1.3 eV more, with a median of 0.45.", "Where r²SCAN mixes Zn's filled 3d levels into the valence top, the off-diagonal terms can undo part of that and raise the top, though no second code has checked by how much.", "The weights Z, the gaps between the same states and any remark on the bands' order are for the states before they mix.", "The compact d levels of Cd and Zn converge very slowly with the basis in GW, so where they form a band edge, the gap rests on the DFT code's correction for that basis, and may be off by a few tenths of an eV. Its accuracy isn't established for Cd and Zn, where the error may be larger.", "Spin–orbit coupling changes r²SCAN's gap by under 0.02 eV.", "The quasiparticle equation is linearised, but for the off-diagonal terms' effect, which is the difference between its roots with and without them. The weights Z are from the runs without the basis correction.", "The DFT code gives the quasiparticle levels and their correction for the basis, and our own scripts extrapolate them in k-points and interpolate them onto a denser mesh of k-points.", "The remaining notes are on the crystal's structure and ground state.", "Another structure of this formula, one from Alexandria in space group Pna2_1, lies 33 meV per atom below the crystal."]}, "run_times": {"this_property": ["G₀W₀@r²SCAN quasiparticle energies with their ground state (4 atoms, 245 k-points, 148 bands, 100 eV screening cutoff): 35 s on 4 vCPUs (AMD EPYC).", "G₀W₀@r²SCAN quasiparticle energies with their ground state, 2 runs (4 atoms, 148 bands, 100 eV screening cutoff): 28 s (432 k-points) and 66 s (864 k-points) on 16 vCPUs (AMD EPYC).", "G₀W₀@r²SCAN quasiparticle energies with their ground state (4 atoms, 1,728 k-points, 148 bands, 100 eV screening cutoff): 1.8 min on 60 vCPUs (Intel Xeon).", "r²SCAN single point with band energies, 3 runs (4 atoms, 392 k-points): from 7 s (bands at 64 k-points) to 8 s (bands at 83 k-points) on 4 vCPUs (AMD EPYC), summing to 22 s.", "G₀W₀@r²SCAN quasiparticle energies without the basis correction, with their ground state (4 atoms, 864 k-points, 148 bands, 100 eV screening cutoff): 16 min on 4 vCPUs (Intel Xeon).", "G₀W₀@r²SCAN quasiparticle energies with the basis correction, with their ground state (4 atoms, 864 k-points, 109 bands, 100 eV screening cutoff): 23 min on 4 vCPUs (Intel Xeon).", "G₀W₀@r²SCAN quasiparticle energies with the basis correction and off-diagonal terms, with their ground state (4 atoms, 864 k-points, 109 bands, 100 eV screening cutoff): 11 min on 4 vCPUs (Intel Xeon).", "r²SCAN+SOC single point with band energies (4 atoms, 256 k-points, with a search for the band edges over many further k-points): 10 s on 4 vCPUs (AMD EPYC).", "Together these used 5.6 vCPU-hours."]}}